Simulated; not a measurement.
{"formula": "BaSrTiO4", "space_group": "I4mm", "property": "Pockels effect", "method": {"name": "r²SCAN perturbation theory for χ⁽²⁾, the Raman tensors, the Born charges and the vibrations at Γ, in a clamped cell at 0 K and at low optical frequency", "program": "The DFT code, with our own scripts for combining those by Veithen, Gonze and Ghosez's formula", "known_error": "The error of these figures isn't known, since our tests against measurement counted no such run."}, "notes": ["The remaining notes are on the crystal's structure and ground state.", "The gap in r²SCAN is typically 20 to 30% too narrow, by our tests."], "caution": "Some of these results are doubtful; see the notes after them.", "structure": {"cell": {"a": 3.95, "c": 13}, "sites": [["Ba", "2a", 0, 0, 0], ["Sr", "2a", 0, 0, 0.2888], ["Ti", "2a", 0, 0, 0.6498], ["O", "2a", 0, 0, 0.4952], ["O", "2a", 0, 0, 0.8003], ["O", "4b", 0, 0.5, 0.1524]], "relaxed_in": "r²SCAN", "starting_structure": "a calculated one from the Alexandria database"}, "values": {"largest_r_pm_per_V": null, "largest_n3r_pm_per_V": null, "largest_n3r_over_the_permittivity_along_the_field_pm_per_V": null}, "ground_state": {"method": "r²SCAN", "program": "dft", "energy_above_hull_meV_per_atom": 24, "magnetic_order": "none"}, "notes_on_the_results": {"notes": ["This run failed a check, so its figures are only in these notes, as calculated, and aren't given as values. A polar vibration, at 47 cm⁻¹, is too near zero to tell whether the crystal would distort, since for such a vibration a real frequency under 47 cm⁻¹ can't be told from an imaginary one. That vibration's kinetic energy is 61% O and 30% Ti. The polar vibrations' springs are so weak, above all that of the one at 47 cm⁻¹, that an error of 0.06 eV/Å² in the force constants could change the result by more than a quarter.", "The electrons' response keeps r²SCAN's own gap, which is about 2.3 eV on its k-mesh, though a mesh can miss the band edges. The cell is clamped, as above its acoustic resonances, so the part that a piezoelectric strain adds is left out.", "r in pm/V, with its electrons' and its ions' parts in brackets, and x, y and z along a, b and c: r₅₁ = +19.3 (−0.02, +19.3), r₁₃ = −1.44 (−0.02, −1.42), r₃₃ = +1.02 (+0.28, +0.74), and symmetry gives the rest.", "The largest coefficient for any polarisation of the light and direction of the field is 19.3 pm/V, for light polarised at θ = 45° from z, at any φ, and a field at θ = 89° and at the light's φ plus 180°. The clamped permittivity along that field is 654.", "Of that coefficient, taken as positive, the electrons give −0.02 pm/V and the ions +19.3. The ions' largest part comes from the vibration at 47 cm⁻¹ (+20.1 pm/V, with its kinetic energy 61% on O and 30% on Ti). An assumed error of 0.06 eV/Å² in the force constants could change the largest r by about 6.61 pm/V.", "The electrons' refractive index n at low frequency is 2.175 for light polarised across c and 2.125 along it. A field E changes the refractive index n by −n³rE/2.", "The product n³r reaches 192 pm/V, for about the same light and field as r.", "The ratio of n³r to the clamped permittivity along the field reaches 0.94 pm/V, for light polarised at θ = 57° from z, at any φ, and a field at θ = 8° and at the light's φ plus 180°. There n is 2.160, the clamped permittivity is 35.3, and r is 3.30 pm/V, of which the electrons give −0.07 pm/V and the ions +3.37. The ions' largest parts come from the vibrations at 47 cm⁻¹ (+2.68 pm/V, with its kinetic energy 61% on O and 30% on Ti) and 169 cm⁻¹ (+1.31 pm/V, with 71% on Sr and 22% on Ba). An assumed error of 0.06 eV/Å² in the force constants could change the r in the largest n³r over the permittivity by about 0.90 pm/V."]}, "run_times": {"this_property": ["r²SCAN DFPT Raman tensors and χ⁽²⁾ with their ground state (7 atoms, 6×6×6 k-mesh, further k-points of its own for the field's response): 35 s on 16 vCPUs (AMD EPYC).", "r²SCAN DFPT Γ-point phonons, permittivity and Born charges with their ground state (7 atoms, 147 k-points, further k-points of its own for the field's response): 12 s on 16 vCPUs (AMD EPYC).", "Together these used 13 vCPU-minutes."]}}